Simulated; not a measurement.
{"formula": "C4H6FO6Tb", "space_group": "C2/m", "property": "relaxed structure and formation energy", "method": {"name": "r²SCAN+rVV10", "program": "our DFT code", "known_error": "On molecular and organic crystals with hydrogen in our tests, none with a Hubbard U, it put 14 formation energies 0.1 eV per atom below their measured enthalpies, and made volumes 5% too small, on average. Its competing phases and elements may have used any of our builds. Put on one zero, their energies agreed within 0.13 meV per atom in nine of ten, but about one magnetic run in fifty ended in another state."}, "notes": ["The hull is built from a list of measured and predicted phases of these elements, in the same method. Most of those were relaxed by a learned potential and then loosely by DFT, which in a few left the potential's cell as it was.", "The formation energy leaves out zero-point energy, which matters with so much hydrogen.", "An organic compound can lie far above the hull and still keep, since its bonds change only over high barriers.", "The groups are judged by their atoms' distances, and leave out bonds to metals.", "A label such as H1 counts that element's sites, in the structure's order.", "Our list of phases has no other structure of this formula, so none was compared.", "Tb is calculated as trivalent, with its 4f electrons held in the core, so their moment and levels are left out. Its PAW file is pslibrary's, regenerated with an added f projector that was set by agreement with VASP.", "Holding 4f in the core leaves false steps in formation energy from one lanthanide to the next. In our tests against measurement, and relative to La₂O₃, the sesquioxides in plain r²SCAN are bound too weakly by 0.4 eV for each Pr, 0.25 for Nd and 0.1 for Sm, and too strongly by up to 0.1 for Tb to Er and 0.2 for Tm. Gd's and Lu's, with 4f in the valence, are 0.15 and 0.2 too weak on that scale. The steps are smaller in alloys. The energy above the hull mostly cancels these steps. A frozen 4f shell overstates the lanthanides' contraction. In our r²SCAN tests against measured cells, insulators' volumes were typically 2% too large with Pr or Nd and 1 to 2% too small with Dy to Tm, against 0.5% too large with Y, La or Lu. Tb's filled 4f level can really lie above the anions' bands, and narrow the gap greatly. Tb₂O₃'s measured optical gap is 3.8 eV (quoted by Gillen et al., arXiv:1208.0503), while in our test HSE06 gave 5.1 with Tb's 4f shell frozen.", "The gap in r²SCAN+rVV10 is usually too narrow, unless a real 4f level lies inside it."], "structure": {"cell": {"a": 9.07, "b": 9.742, "c": 8.84, "beta": 119.51}, "sites": [["Tb", "4i", 0.1002, 0, 0.2368], ["H", "8j", 0.0497, 0.391, 0.2437], ["H", "8j", 0.1225, 0.3362, 0.958], ["H", "8j", 0.1693, 0.0778, 0.5856], ["C", "8j", 0.0874, 0.3755, 0.8287], ["C", "8j", 0.132, 0.2713, 0.7308], ["O", "4i", 0.2062, 0, 0.5423], ["O", "4i", 0.3255, 0, 0.16], ["O", "8j", 0.0793, 0.15, 0.7208], ["O", "8j", 0.2188, 0.3091, 0.6634], ["F", "4g", 0, 0.1319, 0]], "relaxed_in": "r²SCAN+rVV10", "before_relaxation": {"source": "a measured one from the Crystallography Open Database", "space_group": "C2/m", "cell": {"a": 9.282, "b": 9.671, "c": 9.032, "beta": 117.29}, "sites": [["Tb", "4i", 0.0967, 0, 0.2329], ["H", "8j", 0.0286, 0.3899, 0.2426], ["H", "8j", 0.1149, 0.3483, 0.9306], ["H", "8j", 0.201, 0.0718, 0.583], ["C", "8j", 0.0878, 0.3766, 0.8178], ["C", "8j", 0.1397, 0.2672, 0.734], ["O", "4i", 0.2052, 0, 0.5313], ["O", "4i", 0.3325, 0, 0.1792], ["O", "8j", 0.0824, 0.1458, 0.7245], ["O", "8j", 0.237, 0.2973, 0.6804], ["F", "4g", 0, 0.1293, 0]]}}, "values": {"formation_energy_eV_per_atom": -1.388, "energy_above_hull_meV_per_atom": 132, "band_gap_eV": 5.26, "gap_is_direct": false, "least_direct_gap_eV": 5.4, "density_g_per_cm3": 3.21, "volume_Å3_per_atom": 9.44, "magnetic_order_without_4f_moments": "none", "covalent_groups_of_non_metals_per_formula_unit": {"C4H4O5": 1, "H2O": 1}, "dimensions_of_bonding": 2, "is_polar": false, "nearest_neighbours_Å": {"H–O": 0.98, "H–C": 1.09, "C–O": 1.25, "Tb–F": 2.23}, "neighbours": {"Tb": "2 F at 2.23 Å and 6 O (4 at 2.35, 1 at 2.38 and 1 at 2.45 Å) [TbF₂O₆ square antiprism]", "H1 and H2": "1 C at 1.09 Å", "H3": "1 O at 0.98 Å, facing 1 O at 1.88 Å (O–H···O 151°)", "C1": "2 H at 1.09 Å (109° apart), 1 O at 1.42 Å and 1 C at 1.51 Å (O–C–C 108°)", "C2": "2 O at 1.25 and 1.26 Å (123° apart) and 1 C at 1.51 Å", "O1": "2 H at 0.98 Å (101° apart) and 1 Tb at 2.38 Å", "O2": "2 C at 1.42 Å (117° apart) and 1 Tb at 2.45 Å", "O3 and O4": "1 C at 1.25 to 1.26 Å and 1 Tb at 2.35 Å", "F": "2 Tb at 2.23 Å (110° apart)"}, "shortest_distances_of_other_pairs_Å": {"Tb–Tb": 3.65}, "lowest_mixture_of_other_formulas": [{"formula": "H2O", "space_group": "R-3", "share_of_atoms": 0.5, "formation_energy_eV_per_atom": -1.067, "structure_is_from": "the Materials Project"}, {"formula": "Tb(CO3)F", "space_group": "P-62m", "share_of_atoms": 0.333, "formation_energy_eV_per_atom": -2.959, "structure_is_by_analogy": true}, {"formula": "C", "share_of_atoms": 0.167}], "energy_above_that_mixture_meV_per_atom": 132}, "measured": ["Measured at an unlisted temperature: a = 9.282 Å, b = 9.671 Å, c = 9.032 Å and β = 117.29° (Inorganic Chemistry, 2012; COD 4329682). The relaxed volume is 5.7% smaller. In the measured cell, the relaxed fractional coordinates put every atom but H within 0.21 Å of its measured place, and every H within 0.32 Å. A measured place of H is often rough, above all where it was found with X-rays, which hardly see H and put it too near the atom that it is bonded to.", "Measured: volume 10.01 Å³/atom (293 K, diffraction)."], "notes_on_the_results": {"notes": ["DFT reaches this structure both by itself and after a learned potential has taken the relaxation's first steps. No distortion of lower symmetry was looked for, except any that an order of spins or orbitals brings, so the crystal may be unstable against one.", "Its volume ends 6% smaller than in the measured structure from which it began. The calculation leaves out thermal and zero-point expansion.", "Through its 6 O and 2 F, Tb shares an edge with 1 Tb. That count leaves out C.", "The strongest bonds, judged by their lengths, form layers, and the shortest contact between those is H–O at 1.88 Å. Between atoms other than H it is O–O at 2.78 Å.", "The formation energy is relative to hcp Tb (taken without spin, though weak 5d moments would lower that metal by about 20 meV per atom in r²SCAN with 4f frozen), H₂ molecules, graphite, O₂ molecules and F₂ molecules.", "No moments survive from a start with parallel spins.", "The band gap is indirect, from Γ to the zone-boundary point k = (1, 0, −0.5). The least direct gap lies at the zone-boundary point k = (1, 0, −0.5). Here k is in the reciprocal axes of the conventional cell."]}, "run_times": {"relaxation_and_ground_state": ["The learned potential PET-OMat, first guess at the structure, which DFT may not use (36 atoms): 13 s on 4 vCPUs (Intel Xeon).", "Our DFT code, r²SCAN+rVV10 single point, 2 runs (36 atoms, spin-polarised): 12 s (32 k-points) and 13 s (30 k-points) on 16 vCPUs (AMD EPYC).", "Our DFT code, r²SCAN+rVV10 relaxation, 5 runs (36 atoms): from 10 s (32 k-points, 2 steps) to 29 s (30 k-points, 15 steps) on 16 vCPUs (AMD EPYC), summing to 84 s.", "Our DFT code, r²SCAN+rVV10 single point with band energies, 3 runs (36 atoms, 32 k-points): from 7 s (bands at 22 k-points) to 13 s (bands at 92 k-points) on 16 vCPUs (AMD EPYC), summing to 27 s.", "Together these used 37 vCPU-minutes."]}}